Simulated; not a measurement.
{"material": "amorphous Al₀.₅Mg₀.₅O₀.₉₁N₀.₂₃ on 4H-SiC", "family": "amorphous insulators on GaN and silicon carbide", "design": {"channel": "4H-SiC", "host": "Al", "guest": "Mg", "share": 0.5, "nitrogen": 0.2}, "what": "one cell of amorphous Al₀.₅Mg₀.₅O₀.₉₁N₀.₂₃", "formula": "Al30Mg30N14O54", "method": "Quenched from the melt with the learned potential PET-MAD, which also gave the vibrations, and relaxed with its cell in r²SCAN (our DFT code). The gap with vibrations is from one snapshot, so its difference from the gap at rest is noisy. A gap is at Γ. It passes over one filled level for every 20 anions, and up to as many empty ones that are spread over fewer than ten atoms. The optical permittivity is from r²SCAN in VASP.", "check_against_measurements": {"summary": "Barriers for holes were compared with 18 photoemission values from three groups, mostly of simple oxides on GaN. A change of insulator within one group's values was 0.63 eV off, against 1.03 eV for predicting no change, but among the metal oxides alone it was hardly better than predicting no change. Barriers for electrons failed the same check (1.6 eV off, no better than no change), and oxynitrides, the interface's own dipole and the other properties are unchecked.", "properties": {"barrier for holes": {"bar": "missed, with an error in a change of 0.63 eV, where 0.5 was allowed and predicting no change gives 1.03", "least_change_taken_as_resolved": "0.65 eV"}}, "failed": {"barrier for electrons": "an error in a change of 1.63 eV, against a bar of 0.50 and 1.60 for predicting no change"}}, "known_limit": "Against 12 measured cases on GaN and SiC, ten of this method's conduction edges were within about 0.8 eV, as often high as low. MgO's was about 3 eV too low, and that of an oxide of Al and Ti 1.5 eV too high. So a change in the barrier for electrons between insulators was no better than predicting none.", "caveats": ["By our own rule, a cell is partly crystallised if its cations' strongest Bragg peak is over half a perfect crystal's. Glassy ones have 0.15 to 0.4 of it, and some lie between.", "The hybrid's gaps of these glasses can miss those of real films by about 2 eV either way. Silica's is 9.9 eV against a measured 8.9 (Afanas'ev and Stesmans, 2000), and MgO's barriers on GaN are 2.3 eV for holes and 0.1 for electrons, against a measured 1.2 and 2.8 (Supardan and colleagues, 2019)."], "quench_ps": 14.7, "partly_crystallised": false, "density_g_cm3": 2.9, "optical_permittivity_zz": 3.079, "gap_ev": {"r2scan": 2.907, "hse06": 3.731, "dielectric_dependent_pbe0": 5.084, "dielectric_dependent_pbe0_with_vibrations": 5.03}, "cations": {"Al": {"anions_around": 4.033, "median_bond_angstrom": 1.806}, "Mg": {"anions_around": 4.5, "median_bond_angstrom": 2.066}}, "largest_force_left_ev_angstrom": 0.058, "structure_from_learned_potential": {"lattice_angstrom": [[11.43, 0.0, 0.0], [0.0, 11.43, 0.0], [0.0, 0.0, 11.43]], "sites_fractional": [["O", 0.9847, 0.7015, 0.2939], ["O", 0.8848, 0.8882, 0.4007], ["O", 0.2862, 0.1277, 0.6786], ["O", 0.7974, 0.6346, 0.7875], ["Al", 0.1371, 0.9767, 0.0852], ["O", 0.3951, 0.7545, 0.0886], ["Mg", 0.9168, 0.445, 0.0477], ["Al", 0.4069, 0.945, 0.4777], ["Al", 0.6371, 0.487, 0.946], ["O", 0.5772, 0.7739, 0.7882], ["Mg", 0.7479, 0.797, 0.5389], ["O", 0.4467, 0.3496, 0.5495], ["Mg", 0.9067, 0.1539, 0.166], ["Al", 0.6576, 0.0374, 0.5353], ["O", 0.6802, 0.1669, 0.9869], ["Al", 0.2217, 0.789, 0.5109], ["O", 0.4268, 0.1701, 0.9364], ["O", 0.8484, 0.4781, 0.1999], ["O", 0.5111, 0.0116, 0.5802], ["Al", 0.9967, 0.1338, 0.7485], ["O", 0.1456, 0.2633, 0.4186], ["Mg", 0.5914, 0.3246, 0.4354], ["O", 0.301, 0.0579, 0.4682], ["Al", 0.8004, 0.2491, 0.9314], ["O", 0.7769, 0.3984, 0.667], ["Mg", 0.38, 0.1271, 0.1112], ["Al", 0.0094, 0.2096, 0.4563], ["Mg", 0.2365, 0.2891, 0.7204], ["Mg", 0.3362, 0.8658, 0.2221], ["N", 0.9759, 0.1153, 0.3342], ["O", 0.7569, 0.2493, 0.2446], ["Al", 0.4641, 0.6816, 0.5614], ["Al", 0.6463, 0.647, 0.7258], ["O", 0.0618, 0.8933, 0.9802], ["O", 0.8835, 0.2981, 0.4349], ["Mg", 0.9957, 0.6698, 0.4565], ["O", 0.3963, 0.5768, 0.6547], ["Al", 0.3457, 0.4758, 0.5381], ["Mg", 0.8559, 0.6485, 0.1965], ["O", 0.9159, 0.6434, 0.0243], ["O", 0.9012, 0.7448, 0.5846], ["N", 0.8459, 0.1882, 0.7846], ["O", 0.6128, 0.0091, 0.8113], ["Al", 0.4844, 0.4767, 0.167], ["O", 0.3003, 0.2431, 0.2131], ["Mg", 0.8583, 0.4433, 0.5281], ["Mg", 0.1372, 0.1889, 0.2576], ["N", 0.5292, 0.3972, 0.0295], ["O", 0.2439, 0.3257, 0.0074], ["Mg", 0.502, 0.3897, 0.7147], ["N", 0.3734, 0.8169, 0.5649], ["Mg", 0.6096, 0.5891, 0.3871], ["O", 0.493, 0.1792, 0.4049], ["Al", 0.2923, 0.6419, 0.0576], ["O", 0.1291, 0.9175, 0.545], ["Al", 0.5708, 0.1445, 0.8744], ["Al", 0.1893, 0.0594, 0.5706], ["Mg", 0.0762, 0.251, 0.9825], ["N", 0.3266, 0.5141, 0.1511], ["O", 0.0913, 0.9097, 0.2249], ["O", 0.2748, 0.4507, 0.3912], ["N", 0.6744, 0.0078, 0.3783], ["N", 0.297, 0.9767, 0.0822], ["O", 0.24, 0.7574, 0.3452], ["Al", 0.1015, 0.5204, 0.5885], ["Al", 0.8009, 0.6965, 0.9366], ["O", 0.5382, 0.6053, 0.2295], ["O", 0.9086, 0.2572, 0.0362], ["Al", 0.1226, 0.412, 0.3714], ["Mg", 0.3374, 0.5972, 0.3122], ["O", 0.046, 0.1385, 0.5946], ["N", 0.245, 0.6292, 0.9024], ["O", 0.5759, 0.5271, 0.8046], ["Mg", 0.3765, 0.3006, 0.3518], ["Mg", 0.786, 0.006, 0.7697], ["O", 0.4465, 0.9363, 0.3294], ["Al", 0.5374, 0.0622, 0.3157], ["Al", 0.3972, 0.3291, 0.9495], ["Al", 0.96, 0.8807, 0.8692], ["N", 0.0168, 0.4942, 0.4553], ["O", 0.9666, 0.9801, 0.7507], ["O", 0.7715, 0.4059, 0.9273], ["O", 0.1644, 0.7007, 0.1207], ["Mg", 0.4185, 0.1657, 0.5617], ["O", 0.0819, 0.1197, 0.1057], ["O", 0.5962, 0.2489, 0.7616], ["Al", 0.7343, 0.2554, 0.6835], ["Mg", 0.1919, 0.4579, 0.8936], ["O", 0.0277, 0.4158, 0.914], ["Al", 0.1137, 0.757, 0.2486], ["Mg", 0.4705, 0.8975, 0.7156], ["O", 0.5427, 0.1141, 0.1726], ["N", 0.1452, 0.6737, 0.5833], ["Mg", 0.8891, 0.4354, 0.7969], ["Mg", 0.0748, 0.7043, 0.9783], ["O", 0.675, 0.6308, 0.0016], ["N", 0.8023, 0.8576, 0.8959], ["O", 0.698, 0.1885, 0.5457], ["O", 0.121, 0.1758, 0.8306], ["N", 0.3522, 0.3889, 0.8132], ["O", 0.1047, 0.3751, 0.2183], ["O", 0.4395, 0.5836, 0.4448], ["O", 0.3661, 0.9198, 0.8497], ["O", 0.8324, 0.9854, 0.1892], ["Al", 0.2432, 0.3789, 0.152], ["Al", 0.7597, 0.8962, 0.3015], ["Al", 0.4075, 0.8881, 0.9983], ["O", 0.5191, 0.3693, 0.2752], ["Mg", 0.2865, 0.0735, 0.85], ["N", 0.5688, 0.8934, 0.0305], ["Mg", 0.6102, 0.2729, 0.1506], ["O", 0.985, 0.5259, 0.6922], ["O", 0.0218, 0.7467, 0.8109], ["N", 0.6266, 0.677, 0.5668], ["O", 0.7655, 0.9544, 0.6078], ["O", 0.716, 0.4504, 0.4116], ["Al", 0.6393, 0.8726, 0.8922], ["Al", 0.8117, 0.3816, 0.3086], ["O", 0.213, 0.4203, 0.6148], ["Mg", 0.954, 0.9165, 0.574], ["Al", 0.9653, 0.9663, 0.2936], ["Mg", 0.1921, 0.7117, 0.7523], ["Al", 0.9335, 0.6682, 0.7114], ["Mg", 0.6709, 0.0219, 0.0922], ["Mg", 0.7936, 0.1509, 0.3818], ["Mg", 0.5864, 0.7331, 0.1259], ["Mg", 0.3952, 0.5643, 0.8213], ["O", 0.7238, 0.7579, 0.2497]]}, "structure_after_r2scan": {"lattice_angstrom": [[11.254, 0.127, -0.181], [0.127, 11.495, -0.062], [-0.181, -0.062, 11.506]], "sites_fractional": [["O", 0.9878, 0.6986, 0.2874], ["O", 0.9018, 0.8918, 0.3977], ["O", 0.2918, 0.1266, 0.6788], ["O", 0.7985, 0.6296, 0.7901], ["Al", 0.1389, 0.9774, 0.0827], ["O", 0.4013, 0.753, 0.085], ["Mg", 0.922, 0.4402, 0.0549], ["Al", 0.405, 0.9424, 0.4742], ["Al", 0.6371, 0.4881, 0.9516], ["O", 0.5784, 0.774, 0.7863], ["Mg", 0.7313, 0.7962, 0.5558], ["O", 0.4436, 0.3498, 0.5476], ["Mg", 0.9088, 0.1585, 0.1665], ["Al", 0.6586, 0.0406, 0.5306], ["O", 0.6832, 0.1662, 0.9866], ["Al", 0.219, 0.7878, 0.5123], ["O", 0.428, 0.1711, 0.9368], ["O", 0.8452, 0.477, 0.202], ["O", 0.5135, 0.0087, 0.5749], ["Al", 0.9971, 0.1311, 0.7476], ["O", 0.1477, 0.2706, 0.4156], ["Mg", 0.595, 0.32, 0.4392], ["O", 0.2957, 0.0557, 0.4671], ["Al", 0.801, 0.2496, 0.9311], ["O", 0.7706, 0.3972, 0.6706], ["Mg", 0.3793, 0.1284, 0.109], ["Al", 0.0156, 0.2124, 0.4571], ["Mg", 0.2366, 0.2891, 0.7164], ["Mg", 0.3361, 0.8638, 0.2171], ["N", 0.984, 0.1196, 0.3332], ["O", 0.7619, 0.2523, 0.2458], ["Al", 0.4597, 0.6787, 0.5639], ["Al", 0.6427, 0.6414, 0.7307], ["O", 0.0643, 0.892, 0.9776], ["O", 0.8839, 0.2963, 0.4421], ["Mg", 0.9863, 0.6734, 0.4503], ["O", 0.3917, 0.577, 0.6553], ["Al", 0.3398, 0.4774, 0.5372], ["Mg", 0.8543, 0.6464, 0.1927], ["O", 0.9213, 0.6421, 0.0254], ["O", 0.8924, 0.7435, 0.5831], ["N", 0.8452, 0.184, 0.7867], ["O", 0.609, 0.0084, 0.8099], ["Al", 0.487, 0.4784, 0.1719], ["O", 0.3012, 0.2452, 0.2138], ["Mg", 0.8543, 0.4428, 0.5355], ["Mg", 0.1419, 0.1882, 0.2592], ["N", 0.5302, 0.4003, 0.0333], ["O", 0.2463, 0.3269, 0.0083], ["Mg", 0.5009, 0.3887, 0.7153], ["N", 0.3738, 0.8175, 0.5637], ["Mg", 0.604, 0.5815, 0.3939], ["O", 0.4916, 0.1774, 0.4045], ["Al", 0.2967, 0.6418, 0.0576], ["O", 0.1293, 0.9166, 0.5529], ["Al", 0.5709, 0.1445, 0.8734], ["Al", 0.1908, 0.0558, 0.5742], ["Mg", 0.0788, 0.2498, 0.9815], ["N", 0.3261, 0.5152, 0.1531], ["O", 0.0964, 0.9112, 0.2211], ["O", 0.2668, 0.4558, 0.3895], ["N", 0.6798, 0.0088, 0.3768], ["N", 0.3003, 0.977, 0.0802], ["O", 0.2389, 0.7584, 0.3487], ["Al", 0.095, 0.5213, 0.5827], ["Al", 0.8033, 0.6965, 0.9375], ["O", 0.5463, 0.6054, 0.2319], ["O", 0.9118, 0.2584, 0.0369], ["Al", 0.1142, 0.4159, 0.3653], ["Mg", 0.3276, 0.5976, 0.3139], ["O", 0.05, 0.1427, 0.5964], ["N", 0.2437, 0.6279, 0.9032], ["O", 0.5732, 0.5266, 0.8096], ["Mg", 0.3758, 0.305, 0.3546], ["Mg", 0.7839, 0.0058, 0.7695], ["O", 0.4458, 0.9364, 0.328], ["Al", 0.5367, 0.0612, 0.3142], ["Al", 0.3987, 0.3298, 0.9503], ["Al", 0.962, 0.8791, 0.8646], ["N", 0.0055, 0.4961, 0.4494], ["O", 0.9684, 0.9783, 0.7483], ["O", 0.7702, 0.405, 0.9282], ["O", 0.172, 0.7086, 0.1211], ["Mg", 0.4178, 0.1634, 0.5586], ["O", 0.0851, 0.1204, 0.1057], ["O", 0.5945, 0.2462, 0.7614], ["Al", 0.733, 0.2545, 0.6856], ["Mg", 0.1898, 0.4572, 0.8939], ["O", 0.0257, 0.4155, 0.9143], ["Al", 0.1138, 0.7592, 0.2468], ["Mg", 0.4679, 0.8997, 0.7136], ["O", 0.5446, 0.1154, 0.1737], ["N", 0.1417, 0.6725, 0.5793], ["Mg", 0.8831, 0.4456, 0.8012], ["Mg", 0.0776, 0.705, 0.9777], ["O", 0.6787, 0.6317, 0.0025], ["N", 0.8041, 0.8553, 0.8911], ["O", 0.6961, 0.19, 0.5467], ["O", 0.1239, 0.1716, 0.8318], ["N", 0.3509, 0.3877, 0.8133], ["O", 0.1003, 0.3796, 0.2116], ["O", 0.4337, 0.5822, 0.4463], ["O", 0.3633, 0.9179, 0.8473], ["O", 0.8363, 0.9889, 0.1911], ["Al", 0.2429, 0.3805, 0.1521], ["Al", 0.7689, 0.8974, 0.3025], ["Al", 0.4088, 0.8871, 0.9962], ["O", 0.5187, 0.3699, 0.2791], ["Mg", 0.2868, 0.0743, 0.8497], ["N", 0.572, 0.8941, 0.0289], ["Mg", 0.6112, 0.273, 0.1531], ["O", 0.9796, 0.5234, 0.6862], ["O", 0.0211, 0.7434, 0.8077], ["N", 0.6236, 0.6667, 0.5723], ["O", 0.7656, 0.9551, 0.6069], ["O", 0.7147, 0.4477, 0.4154], ["Al", 0.6392, 0.8738, 0.8912], ["Al", 0.8145, 0.3845, 0.3137], ["O", 0.2096, 0.4209, 0.6117], ["Mg", 0.9508, 0.9119, 0.5722], ["Al", 0.9739, 0.9722, 0.2919], ["Mg", 0.1898, 0.7101, 0.7508], ["Al", 0.9289, 0.6665, 0.7086], ["Mg", 0.6734, 0.0219, 0.0934], ["Mg", 0.7993, 0.15, 0.3793], ["Mg", 0.5897, 0.7336, 0.1272], ["Mg", 0.3917, 0.5608, 0.8213], ["O", 0.7296, 0.7644, 0.2443]]}, "run_times": ["r²SCAN and HSE06 on the channel's crystal in our DFT code (8 atoms): 8 s on 16 vCPUs (Intel Xeon).", "melt, quench and vibrations of the glass with PET-MAD, 6 runs (128 atoms): 2,380 to 2,779 s each on 4 vCPUs (AMD EPYC).", "r²SCAN relaxation of the glass in our DFT code, 6 runs (128 atoms): 133 to 356 s each on 16 vCPUs (AMD EPYC).", "levels of the glass in our DFT code, once with HSE06 and twice with dielectric-dependent PBE0, 6 runs (128 atoms): 205 to 365 s each on 16 vCPUs (AMD EPYC, Intel Xeon).", "melt and quench of the insulator on the channel with PET-MAD, 10 runs (303 atoms): 618 to 1,662 s each on 16 vCPUs (AMD EPYC, Intel Xeon).", "r²SCAN relaxation of the stack in our DFT code, 10 runs (399 atoms): 177 to 611 s each on 16 vCPUs (Intel Xeon)."]}